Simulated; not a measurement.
{"formula": "ZnGa2Se4", "space_group": "P-42m", "property": "point defect", "of": {"defect": "Ga vacancy"}, "method": {"name": "HSE06 supercell at one k-point, with the atoms held where r²SCAN left them after a search in PBEsol, and corrected for its size", "program": "VASP 6.6.1, with our DFT code for the band gap and the permittivities, and pydefect 0.10.1 for the correction", "known_error": "This sort of defect wasn't checked systematically, but donors' levels deeper than 0.1 eV were 0.3 eV from measured ones on average, and anion vacancies' 0.5 eV; it binds localised holes less deeply than our study in r²SCAN, by up to 2 eV in the widest gaps."}, "notes": ["Charges from +1 to −3 were calculated, in a supercell of 56 atoms whose images lie 11.3 Å apart. There, at one mean-value k-point, away from Γ, VASP relaxed 29 defect structures with PBEsol, and then, with r²SCAN, the best at each charge that the defect held. A relaxation stops, often at its first step in the second functional, once it is predicted to gain under 4 meV more in the first or 8 meV in the second, and that gain is counted. One that runs out of steps may have up to 50 meV left. The size correction (after Kumagai and Oba) uses a static permittivity of 9.9 to 10.2 by axis.", "VASP then ran HSE06 on six of the defect's structures and on the perfect cell, with the atoms held. Those are the states that were stable in r²SCAN or might become so, and the hybrid hasn't tested any other charge. The valence-band top is the perfect cell's highest level, moved by r²SCAN's step from its k-point to the true top, and the gap of 2.2 eV is HSE06's by our DFT code.", "The remaining notes are on the crystal's structure and ground state.", "The gap in r²SCAN is typically 20 to 30% too narrow, by our tests."], "caution": "Some of these results are doubtful; see the notes after them.", "values": {"host_band_gap_eV": 2.17, "stable_charges": [1, -1, -2, -3], "further_charges_may_be_stable": true, "transition_levels": [{"charges": "+1/-1", "above_valence_band_eV": 1.18, "below_conduction_band_eV": 1.0}, {"charges": "-1/-2", "above_valence_band_eV": null, "below_conduction_band_eV": null}, {"charges": "-2/-3", "above_valence_band_eV": 1.89, "below_conduction_band_eV": 0.28}]}, "structure": {"cell": {"a": 5.463, "c": 5.635}, "sites": [["Zn", "1a", 0, 0, 0], ["Ga", "2f", 0.5, 0, 0.5], ["Se", "4n", 0.2659, 0.2659, 0.2394]], "relaxed_in": "r²SCAN", "starting_structure": "a calculated one from the Alexandria database"}, "ground_state": {"method": "r²SCAN", "program": "our DFT code", "energy_above_hull_meV_per_atom": 9, "magnetic_order": "none"}, "notes_on_the_results": {"notes": ["A hybrid can put a charge's structures and spins in another order than r²SCAN does, and tends to favour bonds between anions. So any other one that r²SCAN had relaxed was to be repeated too, if by r²SCAN's differences of energy it would come within 0.2 eV of being stable in HSE06, or within 0.8 eV where it has more such bonds than r²SCAN's choice. None came so near.", "As the Fermi level rises through the gap, the defect's charge goes from +1 to −1, then −2, then −3. (+1/−1) lies 1.18 eV above the valence-band top and 1.00 eV below the conduction-band bottom. It takes more than one electron at once, but there the charge 0 lies 0.02 eV higher, so near that a negative U isn't shown. (−2/−3) lies 1.89 eV above the valence-band top and 0.28 eV below the conduction-band bottom.", "At a charge of −3, its 4 nearest Se (at first 2.43 Å away) move by under 0.05 Å on average. At a charge of −2, with one unpaired electron and 89% of the atoms' spin on two Se, its 4 nearest Se (at first 2.43 Å away) move by up to 0.1 Å outwards and 0.4 Å inwards. At a charge of −1, its 4 nearest Se (at first 2.43 Å away) move by up to 0.1 Å outwards and 0.6 Å inwards, and two Se have formed a bond of 2.42 Å. At a charge of +1, its 4 nearest Se (at first 2.43 Å away) move about 0.5 Å inwards, and 4 atoms have between them formed 2 Se–Se bonds of 2.42 Å.", "With self-interaction taken out, the study in r²SCAN traps a hole 1.94 eV from the valence-band top, at a charge of −2. Methods can differ by half an eV or more on such a carrier, even on one structure.", "At a charge of −1 or above, the vacancy's holes can bond the anions around it in many ways. So further starting structures brought those anions together, or moved one towards the empty site. The most promising new structures, if any, were also relaxed in r²SCAN, and count where it finds them clearly lower. A still lower one isn't ruled out. That near the conduction-band bottom, and at so high a charge, (−2/−3) may not lie in the gap at all, given the error of the correction for the cell's size.", "The study in r²SCAN has these doubts, which the hybrid hasn't tested. With the Fermi level at the conduction-band bottom, Zn on Ga's site and a distant vacancy of Zn together cost 1.4 eV less, so there this vacancy may turn into such a pair.", "The charge −2 is stable by only 0.03 eV, which is within this method's error, so it may not be stable at all.", "Separate calculations, on this crystal or similar ones, suggest that, at a charge of −2 or −3, the vacancy may have a lower structure than this search found, in which an atom of another element has left its own site for the empty one. So the values that this is estimated to change most aren't given, and others may be off by some tenths of an eV. The other values and notes are for the structures that were found, which may persist behind a barrier that wasn't calculated.", "The remaining notes are on the crystal's structure and ground state.", "The crystal lies 9 meV per atom above another structure of this formula, one from the Materials Project in space group I-4."]}, "run_times": {"this_property": ["Our DFT code, r²SCAN single point (7 atoms, 54 k-points): 7 s on 4 vCPUs (Intel Xeon).", "Our DFT code, HSE06 single point with band energies, 2 runs (7 atoms, 54 k-points, bands at 1 k-point): 20 to 42 s each on 16 vCPUs.", "Our DFT code, r²SCAN single point with band energies (7 atoms, 108 k-points, bands at 4 k-points): 8 s on 4 vCPUs (Intel Xeon).", "Our DFT code, r²SCAN DFPT Γ-point phonons, permittivity and Born charges with their ground state (7 atoms, 5×5×5 k-mesh, further k-points of its own for the field's response): 29 s on 16 vCPUs (AMD EPYC).", "pydefect, finite-size charge corrections, 39 runs: 1 to 4 s each on 4 vCPUs, summing to 76 s.", "Its runs, timed or not, include those on the perfect crystal, and the semilocal search for the defect's structures."]}}